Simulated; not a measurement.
{"formula": "Pd6SbTe2", "space_group": "I4mm", "property": "plasma frequency and Fermi velocity", "method": {"name": "r²SCAN", "program": "The DFT code and BoltzTraP2 26.3.1", "known_error": "In our tests on 28 metals, its plasma frequencies missed the measured ones by 13% in the median and were mostly too high, most of all in the magnets Fe and FeSn, at 1.7 and 2.6 times the measured."}, "notes": ["BoltzTraP2 interpolated the bands from 302 irreducible k-points. The sums over the Fermi surface are at 300 K, without spin–orbit coupling. The plasma frequency is Drude's, unscreened. All electrons are taken to have one mean free path λ, which isn't calculated. Correlations that make electrons heavier are left out."], "values": {"plasma_frequency_eV": 4.05, "rms_fermi_velocity_1e5_m_per_s": 5.24, "resistivity_times_mean_free_path_1e-16_ohm_m2": 16.2, "lowest_plasma_frequency_eV": 1.59, "highest_plasma_frequency_eV": 4.83, "resistivity_times_mean_free_path_along_best_axis_1e-16_ohm_m2": 11.5, "resistivity_times_mean_free_path_along_worst_axis_1e-16_ohm_m2": 92.2}, "structure": {"cell": {"a": 4.125, "c": 20.3}, "sites": [["Pd", "2a", 0, 0, 0], ["Pd", "2a", 0, 0, 0.3034], ["Pd", "4b", 0, 0.5, 0.0938], ["Pd", "4b", 0, 0.5, 0.4053], ["Sb", "2a", 0, 0, 0.4984], ["Te", "2a", 0, 0, 0.1748], ["Te", "2a", 0, 0, 0.8171]], "relaxed_in": "r²SCAN", "starting_structure": "a calculated one, made by putting other elements into a structure from the Materials Project or the Crystallography Open Database and relaxing it with the learned potential PET-OMat"}, "ground_state": {"method": "r²SCAN", "program": "dft", "energy_above_hull_meV_per_atom": 42, "magnetic_order": "none"}, "notes_on_the_results": {"notes": ["The plasma frequency is 4.83 eV in the ab plane and 1.59 along c, with a root mean square of 4.05. On their own k-mesh, these sums have 0.44 states per eV and atom at the Fermi level.", "The resistivity times λ is 11.5 × 10⁻¹⁶ Ω m² in the ab plane and 92.2 along c, with a harmonic mean of 16.2."]}, "run_times": {"this_property": ["r²SCAN single point with band energies, 2 runs (9 atoms, 256 k-points): 26 s (bands at 60 k-points) and 43 s (bands at 119 k-points) on 4 vCPUs (AMD EPYC).", "r²SCAN single point with band energies, 3 runs (9 atoms, 256 k-points): from 21 s (bands at 302 k-points) to 30 s (bands at 320 k-points) on 16 vCPUs (AMD EPYC), summing to 78 s.", "BoltzTraP2, band interpolation and Boltzmann transport, 3 runs (9 atoms, 6 bands): from 5 s (60 irreducible k-points) to 6 s (302 irreducible k-points) on 4 vCPUs (AMD EPYC), summing to 17 s.", "Together these used 27 vCPU-minutes."]}}